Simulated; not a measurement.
{"formula": "BaIn4Se7", "space_group": "Pmn2_1", "property": "spin–orbit splittings at the band edges", "method": {"name": "r²SCAN with spin–orbit coupling", "program": "dft", "known_error": "In our tests on 11 semiconductors with no atom heavier than tellurium, r²SCAN's split-off energies were typically 5% under the measured ones (in Carrier and Wei, arXiv:cond-mat/0403409), while its gaps are usually too narrow, and its spin splittings have had only one test against measurement (Sakano et al., arXiv:1205.3005)."}, "notes": ["The bands, and so the gap, were made self-consistent with spin–orbit coupling, with no atom moved.", "Coordinates of k are in the reciprocal axes of the conventional cell.", "The remaining notes are on the crystal's structure and ground state.", "The gap in r²SCAN+rVV10 is typically 20 to 30% too narrow, by our tests."], "values": {"r²SCAN_gap_without_the_coupling_eV": 1.69, "r²SCAN_gap_with_the_coupling_eV": 1.65, "valence_top_at": "near k = (0.25, 0, 0)", "conduction_bottom_at": "Γ", "valence_spin_splitting_meV": 7, "valence_spin_splitting_coefficient_α_eV_Å": 0.06, "conduction_spin_splitting_meV": 0, "conduction_spin_splitting_coefficient_α_eV_Å": 0.07}, "structure": {"cell": {"a": 16.298, "b": 6.844, "c": 6.39}, "sites": [["Ba", "2a", 0, 0.1301, 0], ["In", "4b", 0.1191, 0.6643, 0.3663], ["In", "4b", 0.2485, 0.1834, 0.3778], ["Se", "2a", 0, 0.8841, 0.4856], ["Se", "4b", 0.1052, 0.3043, 0.4721], ["Se", "4b", 0.1078, 0.694, 0.9623], ["Se", "4b", 0.2357, 0.1926, 0.9638]], "relaxed_in": "r²SCAN+rVV10", "starting_structure": "a calculated one from the Alexandria database"}, "ground_state": {"method": "r²SCAN+rVV10", "program": "dft", "energy_above_hull_meV_per_atom": 34, "magnetic_order": "none"}, "notes_on_the_results": {"notes": ["Without the coupling, neither edge is a threefold level that lies clear of the other bands, so no split-off energy is given.", "Spins at the valence edge: the band's two branches lie 6.9 meV apart. The edge lies 0.096 Å⁻¹ from Γ, where time reversal makes them meet, and 3.4 meV higher than the band there. Near Γ they part by 2αk, with a linear coefficient α of 0.06 eV Å along [1 0 0], under 0.05 along [0 1 0], and next to nothing at right angles to both. The spins turn the opposite way to k as k goes round the point, in Dresselhaus's pattern. Their component along any one axis makes up at most 57% of their squared length, with each direction of k weighted by its splitting squared. Rashba's pattern makes up 0% of the spins' squared length, with the same weights.", "Spins at the conduction edge: the band's two branches lie within 1 meV of each other. Near Γ they part by 2αk, with a linear coefficient α of 0.07 eV Å along [1 0 0], under 0.05 along [0 1 0], and next to nothing at right angles to both. The spins keep mostly to one axis, along [0 1 0]. Their component along it makes up 90% of their squared length, with each direction of k weighted by its splitting squared. Rashba's pattern makes up 80% of the spins' squared length, with the same weights."]}, "run_times": {"this_property": ["r²SCAN single point, 2 runs (24 atoms): 20 s (18 k-points) and 1.8 min (60 k-points) on 4 vCPUs.", "r²SCAN single point with band energies, 3 runs (24 atoms, 18 k-points): from 26 s (bands at 7 k-points) to 2.0 min (bands at 36 k-points) on 4 vCPUs, summing to 3.3 min.", "r²SCAN+SOC single point with band energies (24 atoms, 18 k-points, with a search for the band edges over many further k-points): 4.8 min on 16 vCPUs (AMD EPYC).", "Together these used 98 vCPU-minutes."]}}